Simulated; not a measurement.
{"material": "amorphous Al₀.₆Ge₀.₄O₁.₇ on 4H-SiC", "family": "amorphous insulators on GaN and silicon carbide", "design": {"channel": "4H-SiC", "host": "Al", "guest": "Ge", "share": 0.4, "nitrogen": 0}, "what": "one cell of amorphous Al₀.₆Ge₀.₄O₁.₇", "formula": "Al26Ge17O73", "method": "Quenched from the melt with the learned potential PET-MAD, which also gave the vibrations, and relaxed with its cell in r²SCAN (our DFT code). The gap with vibrations is from one snapshot, so its difference from the gap at rest is noisy. A gap is at Γ. It passes over one filled level for every 20 anions, and up to as many empty ones that are spread over fewer than ten atoms. The optical permittivity is from r²SCAN in VASP.", "check_against_measurements": {"summary": "Barriers for holes were compared with 18 photoemission values from three groups, mostly of simple oxides on GaN. A change of insulator within one group's values was 0.63 eV off, against 1.03 eV for predicting no change, but among the metal oxides alone it was hardly better than predicting no change. Barriers for electrons failed the same check (1.6 eV off, no better than no change), and oxynitrides, the interface's own dipole and the other properties are unchecked.", "properties": {"barrier for holes": {"bar": "missed, with an error in a change of 0.63 eV, where 0.5 was allowed and predicting no change gives 1.03", "least_change_taken_as_resolved": "0.65 eV"}}, "failed": {"barrier for electrons": "an error in a change of 1.63 eV, against a bar of 0.50 and 1.60 for predicting no change"}}, "known_limit": "Against 12 measured cases on GaN and SiC, ten of this method's conduction edges were within about 0.8 eV, as often high as low. MgO's was about 3 eV too low, and that of an oxide of Al and Ti 1.5 eV too high. So a change in the barrier for electrons between insulators was no better than predicting none.", "caveats": ["By our own rule, a cell is partly crystallised if its cations' strongest Bragg peak is over half a perfect crystal's. Glassy ones have 0.15 to 0.4 of it, and some lie between.", "The hybrid's gaps of these glasses can miss those of real films by about 2 eV either way. Silica's is 9.9 eV against a measured 8.9 (Afanas'ev and Stesmans, 2000), and MgO's barriers on GaN are 2.3 eV for holes and 0.1 for electrons, against a measured 1.2 and 2.8 (Supardan and colleagues, 2019)."], "quench_ps": 15.3, "partly_crystallised": false, "density_g_cm3": 3.278, "optical_permittivity_zz": 2.621, "gap_ev": {"r2scan": 3.951, "hse06": 5.132, "dielectric_dependent_pbe0": 7.273, "dielectric_dependent_pbe0_with_vibrations": 6.921}, "cations": {"Al": {"anions_around": 4.385, "median_bond_angstrom": 1.79}, "Ge": {"anions_around": 4.176, "median_bond_angstrom": 1.765}}, "largest_force_left_ev_angstrom": 0.033, "structure_from_learned_potential": {"lattice_angstrom": [[11.654, 0.0, 0.0], [0.0, 11.654, 0.0], [0.0, 0.0, 11.654]], "sites_fractional": [["O", 0.3897, 0.7418, 0.3924], ["O", 0.244, 0.9928, 0.329], ["O", 0.803, 0.6425, 0.6416], ["O", 0.3208, 0.521, 0.3394], ["Al", 0.6974, 0.7891, 0.05], ["Al", 0.9083, 0.0082, 0.4621], ["Al", 0.4661, 0.7806, 0.5256], ["Al", 0.0448, 0.2807, 0.2391], ["O", 0.662, 0.0906, 0.2243], ["O", 0.9108, 0.4443, 0.527], ["O", 0.1598, 0.0875, 0.9599], ["Al", 0.6263, 0.9433, 0.193], ["O", 0.0584, 0.3165, 0.3849], ["O", 0.124, 0.407, 0.8413], ["Al", 0.2968, 0.449, 0.06], ["Ge", 0.9712, 0.4124, 0.9136], ["Al", 0.745, 0.7714, 0.5632], ["O", 0.9822, 0.5922, 0.2272], ["O", 0.9318, 0.4467, 0.7672], ["Al", 0.9643, 0.2887, 0.5023], ["O", 0.9708, 0.6892, 0.4501], ["Al", 0.6818, 0.6191, 0.2177], ["O", 0.9619, 0.8372, 0.2481], ["Al", 0.5325, 0.1549, 0.827], ["O", 0.509, 0.2021, 0.9688], ["O", 0.3683, 0.8569, 0.1812], ["Al", 0.2813, 0.1325, 0.2884], ["O", 0.5256, 0.3848, 0.3384], ["O", 0.2973, 0.3326, 0.7259], ["O", 0.9131, 0.2683, 0.1753], ["O", 0.5443, 0.2906, 0.7636], ["O", 0.129, 0.4098, 0.2044], ["O", 0.5456, 0.911, 0.3189], ["Al", 0.1991, 0.4137, 0.3486], ["O", 0.4214, 0.4341, 0.1386], ["O", 0.7157, 0.4095, 0.6884], ["O", 0.2916, 0.2856, 0.3438], ["O", 0.7612, 0.9012, 0.13], ["O", 0.7366, 0.6482, 0.0744], ["Al", 0.8882, 0.9533, 0.1901], ["Ge", 0.8616, 0.2498, 0.0371], ["Ge", 0.3756, 0.9521, 0.7963], ["O", 0.6099, 0.7496, 0.5104], ["Ge", 0.0728, 0.4129, 0.6983], ["O", 0.5408, 0.005, 0.0775], ["O", 0.0358, 0.8864, 0.9012], ["O", 0.85, 0.8692, 0.5039], ["O", 0.7427, 0.2823, 0.3421], ["Ge", 0.62, 0.455, 0.793], ["O", 0.7762, 0.6799, 0.3153], ["Ge", 0.3923, 0.9701, 0.0768], ["Al", 0.7226, 0.5095, 0.0088], ["Ge", 0.7421, 0.136, 0.3512], ["O", 0.1803, 0.7417, 0.2942], ["O", 0.5819, 0.7961, 0.1483], ["O", 0.8263, 0.399, 0.9832], ["O", 0.3743, 0.7046, 0.6204], ["O", 0.2619, 0.9048, 0.713], ["Ge", 0.5163, 0.0145, 0.429], ["Al", 0.612, 0.1503, 0.0793], ["O", 0.4056, 0.0941, 0.7768], ["Ge", 0.0844, 0.5408, 0.1327], ["O", 0.1486, 0.1768, 0.2058], ["Al", 0.0223, 0.5509, 0.501], ["O", 0.0068, 0.5235, 0.0066], ["O", 0.0541, 0.2878, 0.6244], ["O", 0.9819, 0.2629, 0.9447], ["O", 0.9979, 0.8292, 0.6736], ["Ge", 0.0241, 0.8209, 0.5276], ["O", 0.4947, 0.8605, 0.7717], ["O", 0.0931, 0.5426, 0.6328], ["O", 0.1405, 0.5386, 0.4141], ["Al", 0.4982, 0.3497, 0.0217], ["Al", 0.4787, 0.7736, 0.2674], ["O", 0.4937, 0.4974, 0.7204], ["O", 0.6942, 0.8102, 0.9045], ["Al", 0.2102, 0.1724, 0.0676], ["O", 0.4545, 0.935, 0.5347], ["O", 0.4333, 0.1308, 0.3681], ["O", 0.9149, 0.6945, 0.8508], ["O", 0.1649, 0.8996, 0.1081], ["Al", 0.4327, 0.2824, 0.4049], ["Al", 0.6488, 0.3538, 0.2523], ["Ge", 0.2467, 0.7603, 0.668], ["Al", 0.8298, 0.4927, 0.6521], ["Al", 0.2632, 0.3492, 0.8678], ["Al", 0.7771, 0.7025, 0.7925], ["O", 0.5344, 0.6241, 0.2618], ["O", 0.2211, 0.5748, 0.0857], ["O", 0.696, 0.474, 0.1761], ["Ge", 0.0332, 0.7712, 0.8078], ["Al", 0.2531, 0.6573, 0.3974], ["O", 0.7489, 0.1612, 0.0145], ["O", 0.605, 0.429, 0.9481], ["Ge", 0.6352, 0.9049, 0.7981], ["O", 0.6519, 0.0766, 0.4594], ["O", 0.442, 0.3158, 0.5437], ["O", 0.1679, 0.7046, 0.7857], ["O", 0.1701, 0.7509, 0.5322], ["O", 0.7289, 0.8303, 0.7056], ["Al", 0.4508, 0.4992, 0.272], ["Ge", 0.4369, 0.3611, 0.6811], ["O", 0.0476, 0.9542, 0.4676], ["O", 0.8529, 0.0313, 0.3184], ["O", 0.7103, 0.5755, 0.8531], ["Ge", 0.921, 0.7074, 0.301], ["O", 0.3471, 0.9234, 0.9449], ["O", 0.2302, 0.3106, 0.0162], ["Ge", 0.0779, 0.9747, 0.0103], ["Ge", 0.2196, 0.8742, 0.2444], ["O", 0.5826, 0.2844, 0.1394], ["O", 0.885, 0.1585, 0.4856], ["O", 0.6419, 0.05, 0.819], ["O", 0.9623, 0.0287, 0.0873], ["O", 0.3789, 0.4221, 0.9325], ["O", 0.3338, 0.101, 0.1341]]}, "structure_after_r2scan": {"lattice_angstrom": [[11.787, -0.033, -0.04], [-0.033, 11.267, -0.066], [-0.04, -0.066, 11.842]], "sites_fractional": [["O", 0.3869, 0.7456, 0.3958], ["O", 0.2378, 0.9866, 0.3226], ["O", 0.8017, 0.6389, 0.6416], ["O", 0.3181, 0.5201, 0.3378], ["Al", 0.705, 0.7969, 0.0462], ["Al", 0.8971, 0.0037, 0.4603], ["Al", 0.4645, 0.7777, 0.5284], ["Al", 0.0434, 0.2764, 0.2383], ["O", 0.6617, 0.0969, 0.2297], ["O", 0.9102, 0.4404, 0.5281], ["O", 0.1698, 0.0829, 0.965], ["Al", 0.6342, 0.9436, 0.2006], ["O", 0.0553, 0.31, 0.383], ["O", 0.1223, 0.3956, 0.8385], ["Al", 0.3004, 0.458, 0.0553], ["Ge", 0.9723, 0.4085, 0.9118], ["Al", 0.7392, 0.7681, 0.5645], ["O", 0.9792, 0.5889, 0.2238], ["O", 0.9327, 0.44, 0.7662], ["Al", 0.9637, 0.2856, 0.4992], ["O", 0.9708, 0.6881, 0.448], ["Al", 0.6738, 0.6374, 0.2087], ["O", 0.964, 0.8387, 0.2505], ["Al", 0.5281, 0.1584, 0.8302], ["O", 0.5102, 0.1997, 0.972], ["O", 0.3716, 0.8516, 0.1805], ["Al", 0.281, 0.13, 0.2891], ["O", 0.5218, 0.3833, 0.3361], ["O", 0.2975, 0.3438, 0.725], ["O", 0.9138, 0.2636, 0.1737], ["O", 0.5379, 0.2956, 0.7652], ["O", 0.1264, 0.4095, 0.2075], ["O", 0.5491, 0.9107, 0.3209], ["Al", 0.1971, 0.4119, 0.348], ["O", 0.4209, 0.4386, 0.1359], ["O", 0.7166, 0.4015, 0.6937], ["O", 0.2899, 0.2836, 0.3479], ["O", 0.7655, 0.9104, 0.1294], ["O", 0.7486, 0.6546, 0.0699], ["Al", 0.8934, 0.9574, 0.1904], ["Ge", 0.8622, 0.2464, 0.0372], ["Ge", 0.3745, 0.9502, 0.8035], ["O", 0.605, 0.7416, 0.5148], ["Ge", 0.0719, 0.4057, 0.6982], ["O", 0.5461, 0.9988, 0.0834], ["O", 0.0388, 0.8933, 0.8908], ["O", 0.8353, 0.8698, 0.5034], ["O", 0.7451, 0.2971, 0.3383], ["Ge", 0.6216, 0.4541, 0.7942], ["O", 0.7743, 0.6827, 0.311], ["Ge", 0.3987, 0.9686, 0.0792], ["Al", 0.7243, 0.5115, 0.0095], ["Ge", 0.7454, 0.1461, 0.3546], ["O", 0.1804, 0.7332, 0.2924], ["O", 0.5977, 0.787, 0.1567], ["O", 0.8305, 0.4008, 0.9858], ["O", 0.3699, 0.6983, 0.6174], ["O", 0.263, 0.9045, 0.7172], ["Ge", 0.52, 0.0171, 0.4311], ["Al", 0.6141, 0.1505, 0.0821], ["O", 0.3981, 0.0986, 0.7879], ["Ge", 0.0856, 0.5419, 0.1333], ["O", 0.1517, 0.1754, 0.2039], ["Al", 0.0229, 0.548, 0.503], ["O", 0.0193, 0.5213, 0.0026], ["O", 0.0529, 0.2792, 0.6193], ["O", 0.9787, 0.2545, 0.9442], ["O", 0.9969, 0.8268, 0.6683], ["Ge", 0.0294, 0.8205, 0.5264], ["O", 0.4925, 0.8581, 0.773], ["O", 0.0907, 0.5401, 0.634], ["O", 0.142, 0.5358, 0.4209], ["Al", 0.4996, 0.3532, 0.023], ["Al", 0.4766, 0.7743, 0.2743], ["O", 0.5003, 0.508, 0.7208], ["O", 0.6939, 0.8172, 0.9041], ["Al", 0.2158, 0.1747, 0.0703], ["O", 0.4607, 0.9376, 0.5373], ["O", 0.4308, 0.1283, 0.3701], ["O", 0.9156, 0.6946, 0.8457], ["O", 0.1623, 0.8786, 0.1003], ["Al", 0.4304, 0.2842, 0.408], ["Al", 0.6462, 0.3624, 0.251], ["Ge", 0.2462, 0.7571, 0.6676], ["Al", 0.8293, 0.4853, 0.6532], ["Al", 0.2645, 0.3499, 0.8665], ["Al", 0.7786, 0.7024, 0.7897], ["O", 0.5305, 0.6257, 0.2672], ["O", 0.2212, 0.5814, 0.0906], ["O", 0.6861, 0.4847, 0.1699], ["Ge", 0.0334, 0.7708, 0.8017], ["Al", 0.2532, 0.657, 0.3994], ["O", 0.7479, 0.157, 0.0166], ["O", 0.6065, 0.4296, 0.9478], ["Ge", 0.6319, 0.9058, 0.7968], ["O", 0.6509, 0.0879, 0.4586], ["O", 0.4409, 0.3231, 0.5448], ["O", 0.1666, 0.701, 0.782], ["O", 0.1721, 0.7539, 0.5314], ["O", 0.7238, 0.8291, 0.7059], ["Al", 0.4462, 0.4989, 0.2715], ["Ge", 0.4355, 0.3709, 0.6808], ["O", 0.0382, 0.9585, 0.4683], ["O", 0.8507, 0.0331, 0.3165], ["O", 0.7122, 0.5767, 0.8531], ["Ge", 0.918, 0.7054, 0.3001], ["O", 0.3546, 0.9163, 0.9497], ["O", 0.2315, 0.3155, 0.015], ["Ge", 0.0825, 0.9695, 0.0093], ["Ge", 0.2189, 0.8655, 0.2353], ["O", 0.5825, 0.2885, 0.1389], ["O", 0.8724, 0.1604, 0.4821], ["O", 0.6378, 0.0561, 0.8126], ["O", 0.97, 0.0265, 0.0866], ["O", 0.3805, 0.4258, 0.9309], ["O", 0.338, 0.1012, 0.1375]]}, "run_times": ["r²SCAN and HSE06 on the channel's crystal in our DFT code (8 atoms): 8 s on 16 vCPUs (Intel Xeon).", "melt, quench and vibrations of the glass with PET-MAD, 6 runs (116 atoms): 2,377 to 3,209 s each on 4 vCPUs (AMD EPYC).", "r²SCAN relaxation of the glass in our DFT code, 6 runs (116 atoms): 170 to 387 s each on 16 vCPUs (AMD EPYC, Intel Xeon).", "levels of the glass in our DFT code, once with HSE06 and twice with dielectric-dependent PBE0, 6 runs (116 atoms): 204 to 743 s each on 16 vCPUs (AMD EPYC, Intel Xeon).", "melt and quench of the insulator on the channel with PET-MAD, 10 runs (288 atoms): 1,035 to 1,558 s each on 16 vCPUs (AMD EPYC).", "r²SCAN relaxation of the stack in our DFT code, 10 runs (384 atoms): 183 to 391 s each on 16 vCPUs (AMD EPYC, Intel Xeon)."]}